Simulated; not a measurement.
{"formula": "Cu2ZnSiS4", "space_group": "Pmn2_1", "property": "relaxed structure and ground state", "method": {"name": "r²SCANh", "program": "dft", "in_general": "The crystal is relaxed with density functional theory in a plane-wave PAW code, using r²SCANh, a hybrid of r²SCAN with a tenth of exact exchange, with spin. DFT starts from a learned potential's guess (PET-MAD or PET-OMat) where that lies near the starting structure, and from the starting structure too where the guess goes far. A few collinear magnetic orders are tried wherever a moment survives, and the relaxation keeps the starting symmetry unless such an order lowers it. All this is at 0 K, for perfectly ordered crystals, without zero-point energy, spin–orbit coupling, a Hubbard U or long-range dispersion forces. Here r²SCAN relaxes each crystal first and searches its magnetic orders. r²SCANh then relaxes it again on a coarser k-mesh, and its energy is corrected to the usual mesh by the change that r²SCAN shows between the two. That leaves an error of about 2 meV per atom in an insulator, and up to 20 in a metal. Where both functionals give a crystal no moments and a gap of over 0.15 eV, and r²SCAN shows that the coarser mesh displaces its structure, that is corrected in the same way."}, "structure": {"cell": {"a": 7.315, "b": 6.424, "c": 6.119}, "sites": [["Cu", "4b", 0.2478, 0.172, 0], ["Zn", "2a", 0, 0.3487, 0.4904], ["Si", "2a", 0, 0.6704, 0.9896], ["S", "2a", 0, 0.3575, 0.8735], ["S", "2a", 0, 0.6796, 0.3392], ["S", "4b", 0.2366, 0.8332, 0.8724]], "relaxed_in": "r²SCANh", "starting_structure": "a measured one from the Crystallography Open Database", "before_relaxation": {"space_group": "Pmn2_1", "cell": {"a": 7.437, "b": 6.4, "c": 6.139}, "sites": [["Cu", "4b", 0.2474, 0.1743, 0], ["Zn", "2a", 0, 0.3475, 0.496], ["Si", "2a", 0, 0.6743, 0.9921], ["S", "2a", 0, 0.3611, 0.874], ["S", "2a", 0, 0.6784, 0.3411], ["S", "4b", 0.2373, 0.8276, 0.8783]]}}, "values": {"volume_Å3_per_atom": 17.97, "density_g_per_cm3": 4.03, "formation_energy_eV_per_atom": -0.726, "band_gap_eV": 2.53, "least_direct_gap_eV": 2.53, "magnetic_order": "none"}, "measured": ["Measured at an unlisted temperature: a = 7.437 Å, b = 6.400 Å and c = 6.139 Å (Rosmus and Aitken, Acta Crystallographica E, 2011; COD 2229829). The relaxed volume is 1.6% smaller. In the measured cell, the relaxed fractional coordinates put every atom within 0.05 Å of its measured place."], "notes_on_the_results": {"notes": ["Relaxed Cu₂ZnSiS₄: space group Pmn2_1, 16 atoms in the primitive cell, 17.97 Å³ per atom, 4.03 g/cm³", "Neighbours: Cu has 4 S (1 at 2.28, 2 at 2.30 and 1 at 2.31 Å) [CuS₄ tetrahedron, angles 106 to 113°]. Zn has 4 S (1 at 2.32, 1 at 2.34 and 2 at 2.37 Å) [ZnS₄ tetrahedron]. Si has 4 S (1 at 2.13, 1 at 2.14 and 2 at 2.15 Å) [SiS₄ tetrahedron]. S1 has 1 Si at 2.13 Å, 2 Cu at 2.30 Å and 1 Zn at 2.34 Å. S2 has 1 Si at 2.14 Å, 2 Cu at 2.30 Å and 1 Zn at 2.32 Å. S3 has 1 Si at 2.15 Å, 2 Cu at 2.28 and 2.31 Å and 1 Zn at 2.37 Å. The shortest Cu–Zn distance is 3.59 Å, Cu–Cu 3.63 Å, Zn–Si 3.66 Å and Cu–Si 3.66 Å.", "Formation energy: −0.726 eV per atom, from fcc Cu (space group Fm-3m), hcp Zn (space group P6_3/mmc), Si (space group Fd-3m) and orthorhombic S₈ (space group Fddd).", "Magnetism: no moments.", "r²SCAN had relaxed the crystal to 17.91 Å³ per atom.", "Band gap (r²SCANh): 2.53 eV, direct, at Γ. On this structure r²SCAN's gap is 1.80 eV, and direct."]}, "run_times": {"this_calculation": ["r²SCAN single point, 4 runs (16 atoms): from 17 s (150 k-points) to 30 s (36 k-points, spin-polarised) on 4 vCPUs, summing to 89 s.", "r²SCAN relaxation (16 atoms, 36 k-points, 4 steps): 11 s on 4 vCPUs (AMD EPYC).", "r²SCANh relaxation (16 atoms, 3×3×3 k-mesh, 5 steps): 32 s on 16 vCPUs (AMD EPYC).", "r²SCAN single point with band energies, 2 runs (16 atoms, 36 k-points): 12 s (bands at 4 k-points) and 41 s (bands at 72 k-points) on 4 vCPUs (Intel Xeon).", "r²SCANh single point with band energies (16 atoms, 36 k-points, bands at 1 k-point): 46 s on 16 vCPUs (Intel Xeon).", "Together these used 31 vCPU-minutes."]}}